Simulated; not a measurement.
{"formula": "Pa3Cu2Si4", "space_group": "C2/m", "property": "Bader charges", "method": {"name": "r²SCAN, with Bader's analysis of the density", "program": "our DFT code", "known_error": "In our tests on over 100 crystals, our DFT code's and VASP's mean charges of an element differed by 0.01 e in the median, and by about 0.3 e at most, in perchlorates, where our DFT code's match a calculation with all the electrons."}, "notes": ["Sites are numbered by element in the order of the structure's list, and are given only where an element's atoms differ by 0.05 e or more.", "A Bader charge is not an oxidation state: in a salt it's usually smaller, and in an alloy it also counts how the atoms share the space.", "Our own script averages the atoms' charges, and gives any maximum of the density on a bond between two like atoms of a non-metal or metalloid to those atoms.", "Electrons between the atoms, as in an electride, count as an atom's unless the density has a maximum there.", "The values leave out spin–orbit coupling.", "The remaining notes are on the crystal's structure and ground state.", "Few compounds of Pa have been made, so a missing competing phase is likelier than usual.", "A partly filled 5f shell has several states in r²SCAN, and a calculation can end in one that is up to 0.1 eV per atom above the lowest, with another gap and another ranking of the magnetic orders. In our tests, r²SCAN's volumes for metals with moments on uranium, plutonium or americium ran from 6% too small to 15% too large.", "The ground state's moments on protactinium are the spins alone, without the orbital moments that spin–orbit coupling brings. The real moments on protactinium, and their order, may be quite different, and in many such metals they vanish.", "DFT can miss strong correlation in the 5f bands of protactinium, so the real states at the Fermi level may be quite different."], "caution": "The crystal's structure or ground state is in some doubt; see the notes after the results.", "values": {"mean_charges_e": {"Pa": 1.57, "Cu": -0.83, "Si": -0.76}, "charges_of_unlike_sites_e": {"Si1": -0.73, "Si2": -0.8}, "mean_basin_volumes_Å3": {"Pa": 21.4, "Cu": 15.4, "Si": 17.8}}, "structure": {"cell": {"a": 10.598, "b": 3.987, "c": 7.974, "beta": 99.82}, "sites": [["Pa", "2a", 0, 0, 0], ["Pa", "4i", 0.3359, 0, 0.3289], ["Cu", "4i", 0.3864, 0, 0.7166], ["Si", "4i", 0.0604, 0, 0.39], ["Si", "4i", 0.2808, 0, 0.9413]], "relaxed_in": "r²SCAN", "starting_structure": "a calculated one from the Alexandria database"}, "ground_state": {"method": "r²SCAN", "program": "our DFT code", "energy_above_hull_meV_per_atom": 0, "magnetic_order": "ferromagnetic"}, "notes_on_the_results": {"notes": ["The remaining notes are on the crystal's structure and ground state.", "DFT often gives a metal weak moments that the real one lacks, so this one's may not be real.", "The moments vanish in a run with spin–orbit coupling, so the magnetic order that is given may exist only without it."]}, "run_times": {"this_property": ["Our DFT code, r²SCAN single point with Bader charges (9 atoms, 640 k-points, spin-polarised): 48 s on 16 vCPUs (AMD EPYC)."]}}